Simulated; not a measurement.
{"formula": "EuPdGa3", "space_group": "Cmcm", "property": "plasma frequency and Fermi velocity", "method": {"name": "r²SCAN", "program": "The DFT code and BoltzTraP2 26.3.1", "known_error": "In our tests on 28 metals, its plasma frequencies missed the measured ones by 13% in the median and were mostly too high, most of all in the magnets Fe and FeSn, at 1.7 and 2.6 times the measured."}, "notes": ["BoltzTraP2 interpolated the bands from 480 irreducible k-points. The sums over the Fermi surface are at 300 K, without spin–orbit coupling. The plasma frequency is Drude's, unscreened. All electrons are taken to have one mean free path λ, which isn't calculated. Correlations that make electrons heavier are left out.", "These are the figures of the magnetic order that is given, and can change much with that order.", "The remaining notes are on the crystal's structure and ground state.", "r²SCAN puts Eu's filled 4f levels too high, which narrows the gap of a compound of divalent Eu or closes it, and its volume can be 5% too small.", "r²SCAN can choose the wrong magnetic order in a metal."], "caution": "The crystal's structure or ground state is in some doubt; see the notes after the results.", "values": {"plasma_frequency_eV": 3.11, "rms_fermi_velocity_1e5_m_per_s": 4.28, "resistivity_times_mean_free_path_1e-16_ohm_m2": 23.2, "lowest_plasma_frequency_eV": 2.95, "highest_plasma_frequency_eV": 3.28, "resistivity_times_mean_free_path_along_best_axis_1e-16_ohm_m2": 22.3, "resistivity_times_mean_free_path_along_worst_axis_1e-16_ohm_m2": 24.8}, "structure": {"cell": {"a": 6.381, "b": 10.347, "c": 5.882}, "sites": [["Eu", "4c", 0, 0.2331, 0.25], ["Pd", "4c", 0, 0.9026, 0.25], ["Ga", "4c", 0, 0.663, 0.25], ["Ga", "8e", 0.2833, 0, 0]], "relaxed_in": "r²SCAN", "starting_structure": "a calculated one from the Materials Project"}, "ground_state": {"method": "r²SCAN", "program": "dft", "energy_above_hull_meV_per_atom": 0, "magnetic_order": "antiferromagnetic"}, "notes_on_the_results": {"notes": ["The plasma frequency is 3.28 eV along c, 3.08 along b and 2.95 along a, with a root mean square of 3.11. On their own k-mesh, these sums have 0.39 states per eV and atom at the Fermi level.", "The resistivity times λ is 22.3 × 10⁻¹⁶ Ω m² along c, 22.6 along b and 24.8 along a, with a harmonic mean of 23.2.", "The remaining notes are on the crystal's structure and ground state.", "Learned potentials relaxed some other structures of this formula and put them higher, and DFT didn't calculate them, so one may still be lower."]}, "run_times": {"this_property": ["r²SCAN single point with band energies, 5 runs (10 atoms, 448 k-points, spin-polarised): from 52 s (bands at 80 k-points) to 79 s (bands at 320 k-points) on 16 vCPUs (AMD EPYC), summing to 5.5 min.", "BoltzTraP2, band interpolation and Boltzmann transport, 3 runs (10 atoms, 24 bands): from 16 s (480 irreducible k-points) to 20 s (80 irreducible k-points) on 4 vCPUs (AMD EPYC), summing to 54 s.", "Together these used 92 vCPU-minutes."]}}